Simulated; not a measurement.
{"formula": "Sr10Mg5W2Mo3O30", "space_group": "C2/m", "property": "band gap under pressure", "method": {"name": "r²SCAN, from cells of slightly less and more volume with the shape and atoms relaxed, at 0 K", "program": "dft", "known_error": "In our tests of r²SCAN on nine mostly stiff crystals without moments, the gap's dE/d ln V was on average 1.0 eV from the measured one and its dE/dP 7 meV per GPa, though a soft crystal's error per GPa can be many times that."}, "notes": ["The slopes leave out spin–orbit coupling, which can change them.", "The remaining notes are on the crystal's structure and ground state.", "The gap in r²SCAN is typically 20 to 30% too narrow, by our tests."], "caution": "Some of these results are doubtful; see the notes after them.", "structure": {"cell": {"a": 7.868, "b": 7.964, "c": 20.058, "beta": 101.31}, "sites": [["Sr", "4g", 0, 0.2498, 0], ["Sr", "8j", 0.1004, 0.25, 0.2008], ["Sr", "8j", 0.2001, 0.2501, 0.4002], ["Mg", "2c", 0, 0, 0.5], ["Mg", "4i", 0.2001, 0, 0.8999], ["Mg", "4i", 0.4, 0, 0.3002], ["W", "4i", 0.3001, 0, 0.1002], ["Mo", "2d", 0, 0.5, 0.5], ["Mo", "4i", 0.0998, 0, 0.6998], ["O", "4h", 0, 0.259, 0.5], ["O", "4i", 0.052, 0, 0.0859], ["O", "4i", 0.087, 0, 0.6035], ["O", "4i", 0.1128, 0, 0.796], ["O", "4i", 0.1479, 0, 0.3143], ["O", "4i", 0.2523, 0, 0.486], ["O", "4i", 0.2875, 0, 0.0037], ["O", "4i", 0.3127, 0, 0.1967], ["O", "4i", 0.3476, 0, 0.7137], ["O", "4i", 0.4518, 0, 0.8855], ["O", "4i", 0.4871, 0, 0.4038], ["O", "8j", 0.0999, 0.241, 0.6997], ["O", "8j", 0.1999, 0.2589, 0.8998]], "relaxed_in": "r²SCAN", "starting_structure": "a calculated one from the Materials Project"}, "values": {"gap_slope_with_pressure_meV_per_GPa": null, "gap_slope_with_log_volume_eV": null, "least_direct_gap_slope_with_log_volume_eV": null, "hydrostatic_bulk_modulus_GPa": 143}, "ground_state": {"method": "r²SCAN", "program": "dft", "energy_above_hull_meV_per_atom": 0, "band_gap_eV": 2.59, "band_gap_with_spin_orbit_eV": 2.59, "magnetic_order": "none"}, "notes_on_the_results": {"notes": ["With 2% less and more volume (steps of 0.02 in ln V), and the shape and atoms relaxed, the pressure changes by +3.03 and −2.71 GPa, which is a bulk modulus of 143 GPa. Each 1% of volume changes a by 0.37%, b by 0.24% and c by 0.39%, and the angles too.", "The r²SCAN gap changes by +32 meV when squeezed and by −22 meV when stretched. Those make no single slope. The squeezed side alone gives a dE/d ln V of −1.62 eV and the stretched side −1.08, and neither counts as a result.", "The least direct gap is given no slope, since the cell folds the bands of a smaller one.", "Its elastic constants didn't settle whether the structure is mechanically stable, and these results are for it with its symmetry kept.", "The remaining notes are on the crystal's structure and ground state.", "The crystal's relaxation began in space group P-1 with 50 atoms in the primitive cell, and ended within 0.03 Å of the higher symmetry of space group C2/m."]}, "run_times": {"this_property": ["r²SCAN relaxation in a fixed cell, 11 runs (50 atoms, 72 k-points): from 59 s (1 step) to 8.5 min (10 steps) on 16 vCPUs (Intel Xeon), summing to 51 min.", "r²SCAN single point with band energies, 3 runs (50 atoms, 16 k-points): from 40 s to 75 s (both of those: bands at 48 k-points) on 16 vCPUs (Intel Xeon), summing to 2.8 min.", "Together these used 14 vCPU-hours."]}}